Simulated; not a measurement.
{"formula": "IrO2", "space_group": "Pa-3", "property": "phonon-limited electrical resistivity", "method": {"name": "An attempt at harmonic phonons and their coupling to the electrons by linear response in r²SCAN, without spin–orbit coupling, and then at the Boltzmann equation, whose result our own script scales to the converged plasma energy", "program": "dft", "known_error": "In our tests it gave 0.35 to 1.6 times the measured resistivities of 37 compounds, and typically 0.85 times."}, "notes": ["The remaining notes are on the crystal's structure and ground state.", "A real form can lie above another if it is made at high pressure or temperature. DFT can also misrank two forms, as r²SCAN puts rutile above anatase, and hcp Co above bcc.", "Without a U, r²SCAN can turn an insulating oxide or halide with moments into a metal.", "r²SCAN can give a metal moments that are too large, or that the real one lacks, and can choose the wrong order."], "caution": "Some of these results are doubtful; see the notes after them.", "values": {"resistivity_300K_microohm_cm": null}, "structure": {"cell": {"a": 4.884}, "sites": [["Ir", "4a", 0, 0, 0], ["O", "8c", 0.3494, 0.3494, 0.3494]], "relaxed_in": "r²SCAN", "starting_structure": "a calculated one from the Materials Project"}, "ground_state": {"method": "r²SCAN", "program": "dft", "energy_above_hull_meV_per_atom": 82, "magnetic_order": "ferromagnetic"}, "notes_on_the_results": {"notes": ["No value is given. The ground state has moments, which a run in PBEsol didn't keep, and this calculation is of the crystal without them.", "The run's numbers follow all the same. They may be far off.", "The DFT code relaxed the crystal again in r²SCAN, where its volume is 0.2% smaller. Linear response gave its harmonic phonons and their coupling to the electrons, on a mesh that stands for a supercell 15 Å wide. The electrons' smearing of 0.4 eV, with which the phonons were calculated, can hide a weak charge-density wave. For the sums over the Fermi surface, the phonons and their coupling were interpolated onto a much denser mesh.", "By the Boltzmann equation, phonons give a perfect crystal 18.3 μΩ cm at 300 K.", "Carriers, in r²SCAN: a plasma energy of 4.08 eV, 0.92 states per eV per atom at the Fermi level, and a root mean square speed of 0.26 × 10⁶ m/s. The density of states is averaged over much less than 0.1 eV, and a mean over that range differs from it.", "Scattering: λ = 0.36, and λ_tr = 0.38 with each collision counted by how much it turns the current. Half of λ_tr comes from phonons under 51.7 meV. The lifetime, by Drude's formula, is 16.0 fs.", "In μΩ cm, the resistivity is 1207 λ_tr over the square of the plasma energy in eV, times 0.71 for how fully 300 K excites the phonons, and times 0.95 for the rest: the current favours the states that scatter least, and the bands change within kT of the Fermi level. With only the temperature and the phonons' excitation changed, as in Ziman's formula, it rises by 0.524% per K at 300 K, and falls to 1.1 μΩ cm at 77 K, where that formula errs high. Half of the resistivity at 77 K comes from phonons under 20.5 meV.", "The mean free path, weighted by the current, is 5.02 nm. A square wire 8 nm wide along an edge of the cubic cell would have 31.5 μΩ cm, if its walls scatter every electron diffusely. Wires in other directions may differ: in our two tests on cubic metals, they gave up to 7% more in NiAl, and about twice as much in ReO₃.", "By Drude's formula, the resistivity is scaled from the plasma energy on the Fermi surface's mesh to the converged one. The mean free path isn't scaled, and its change with the mesh isn't given. With an eighth of the points on the mesh for the Fermi surface, the resistivity comes out 1% lower, and the wire's differs by 5%. The full mesh's density of states is within 3% of the converged one. The phonons' own mesh wasn't refined. The phonons were calculated directly at none of the wavevectors that would double the primitive cell, so an instability there could be missed.", "The Fermi level lies on a narrow peak, where the density of states is 33% above its mean over about 0.2 eV either way. The smeared phonons don't feel that peak, and scattering would wash it out, so λ may be too high. Spin–orbit coupling is left out, which may matter with Ir.", "The remaining notes are on the crystal's structure and ground state.", "The crystal lies 82 meV per atom above another structure of this formula, a measured one (COD 2101854) in space group P4_2/mnm.", "Spin–orbit coupling takes the ground state's density of states at the Fermi level from 0.48 to 0.60 per eV per atom."]}, "run_times": {"this_property": ["r²SCAN single point, 2 runs (12 atoms): 6 s (5×5×5 k-mesh) and 12 s (686 k-points) on 4 vCPUs (AMD EPYC).", "r²SCAN relaxation (12 atoms, 432 k-points, 5 steps): 6 s on 16 vCPUs (AMD EPYC).", "r²SCAN DFPT electron–phonon coupling with its ground state, Boltzmann resistivity and Eliashberg equations (12 atoms, 6×6×6 k-mesh, 3×3×3 q-mesh, 18×18×18 fine k- and q-mesh): 84 min on 60 vCPUs (Intel Xeon).", "Together these used 84 vCPU-hours."]}}